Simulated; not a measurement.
{"formula": "LiAgRhCl6", "space_group": "P-31c", "property": "plasma frequency and Fermi velocity", "method": {"name": "r²SCAN", "program": "The DFT code and BoltzTraP2 26.3.1", "known_error": "In our tests on 28 metals, its plasma frequencies missed the measured ones by 13% in the median and were mostly too high, most of all in the magnets Fe and FeSn, at 1.7 and 2.6 times the measured."}, "notes": ["The sums over the Fermi surface are at 300 K, without spin–orbit coupling. The plasma frequency is Drude's, unscreened. All electrons are taken to have one mean free path λ, which isn't calculated. Correlations that make electrons heavier are left out.", "These are the figures of the magnetic order that is given, and can change much with that order.", "The remaining notes are on the crystal's structure and ground state.", "Without a U, r²SCAN can turn an insulating oxide or halide with moments into a metal.", "r²SCAN can give a metal moments that are too large, or that the real one lacks, and can choose the wrong order."], "caution": "Some of these results are doubtful; see the notes after them.", "structure": {"cell": {"a": 6.198, "c": 11.417}, "sites": [["Li", "2c", "1/3", "2/3", 0.25], ["Ag", "2b", 0, 0, 0], ["Rh", "2d", "2/3", "1/3", 0.25], ["Cl", "12i", 0.0196, 0.3666, 0.6313]], "relaxed_in": "r²SCAN", "starting_structure": "a calculated one from the Alexandria database"}, "values": {"plasma_frequency_eV": 0.98, "rms_fermi_velocity_1e5_m_per_s": 1.42, "resistivity_times_mean_free_path_1e-16_ohm_m2": 80.9, "lowest_plasma_frequency_eV": 0.84, "highest_plasma_frequency_eV": 1.2, "resistivity_times_mean_free_path_along_best_axis_1e-16_ohm_m2": 54.0, "resistivity_times_mean_free_path_along_worst_axis_1e-16_ohm_m2": 108, "spin_polarisation_of_current_percent": -94}, "ground_state": {"method": "r²SCAN", "program": "dft", "energy_above_hull_meV_per_atom": 36, "magnetic_order": "ferromagnetic"}, "notes_on_the_results": {"notes": ["The plasma frequency is 0.84 eV in the ab plane and 1.20 along c, with a root mean square of 0.98.", "The resistivity times λ is 108 × 10⁻¹⁶ Ω m² in the ab plane and 54.0 along c, with a harmonic mean of 80.9.", "The mean plasma frequency is 0.17 eV for the majority spin and 0.96 eV for the minority spin, which add in squares. In these sums the two spins have 0.04 and 0.34 states per eV and atom, with root-mean-square velocities of 0.79 and 1.47 × 10⁵ m/s. With one relaxation time, the current's spin polarisation is 94%, in favour of the minority spin.", "A check of the slopes at some points suggests that the interpolation makes the plasma frequency about 4% too low.", "The remaining notes are on the crystal's structure and ground state.", "The Ag and Rh ions lie on a symmetry axis and, by a rough count from the net moment, may have their d level partly filled. Uniform strains that split it led to no clearly lower state, but no run started from a Jahn–Teller distortion that alternates from ion to ion. So r²SCAN could have missed a gap that needs such a distortion, or an order of the orbitals or charges.", "The ground state leaves out spin–orbit coupling, which is strong on Rh, and can change or remove the moments, and with them the order and any gap."]}, "run_times": {"this_property": ["r²SCAN single point with band energies, 50 runs (18 atoms, 320 k-points, spin-polarised): from 26 s (bands at 72 k-points) to 2.0 min (bands at 414 k-points) on 16 vCPUs, summing to 59 min.", "BoltzTraP2, band interpolation and Boltzmann transport, 5 runs (18 atoms): from 4 s (14 bands, 35 irreducible k-points) to 18 s (14 bands, 1,344 irreducible k-points) on 4 vCPUs, summing to 35 s.", "BoltzTraP2, band interpolation and Boltzmann transport, 2 runs (18 atoms, 14 bands): 63 s (3,465 irreducible k-points) and 8.4 min (10,757 irreducible k-points) on 32 vCPUs (AMD EPYC).", "Together these used 21 vCPU-hours."]}}